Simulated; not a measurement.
{"formula": "BaZnF4", "space_group": "Pnma", "property": "refractive index and optical absorption", "method": {"name": "r²SCAN by independent particles, moved to HSE06's gap, without excitons, local fields, phonons or spin–orbit coupling", "program": "dft", "known_error": "In our tests on 54 crystals with direct gaps over 1.2 eV, it missed the refractive index measured below the gap by 3% on average, while Abbe numbers were about a quarter too high, and absorption near the edge was often only half the measured."}, "notes": ["The onsets rest on HSE06's gap, which is too narrow in such halides, and leave out excitons, which lower a real edge and so take back part of that error. In our tests on five, that gap lay from 1.5 eV under the measured edge of absorption to 0.3 above it.", "The remaining notes are on the crystal's structure and ground state.", "The gap of a halide in r²SCAN is typically 25 to 35% too narrow, by our tests."], "caution": "The crystal's structure or ground state is in some doubt; see the notes after the results.", "values": {"refractive_index_at_long_wavelengths": 1.52, "electronic_permittivity": 2.32, "refractive_index_at_589_nm": 1.53, "refractive_index_at_589_nm_by_polarisation": {"along a": 1.53, "along b": 1.54, "along c": 1.52}, "birefringence_at_long_wavelengths": 0.014, "birefringence_at_589_nm": 0.015, "abbe_number": 92, "onset_of_direct_absorption_at_1_per_μm_eV": 8.21, "onset_above_band_gap_eV": 1.19, "onset_of_direct_absorption_at_10_per_μm_eV": 8.78, "direct_absorption_at_589_nm_per_μm": 0, "efficiency_of_an_ideal_solar_cell_0.5_μm_thick_by_direct_absorption_percent": 0.0}, "measured": ["Measured on BaZnF4 (Cmc21): refractive index 1.507 (at 1060 nm, middle principal value).", "Measured on BaZnF4 (Cmc21): refractive index 1.498 (single crystal, least principal value, along b axis (A21am setting)).", "Measured on BaZnF4 (Cmc21): refractive index 1.517 (at 530 nm, along c).", "Measured on BaZnF4 (Cmc21): refractive index 1.514 (at 1060 nm, greatest principal value).", "Measured on BaZnF4 (Cmc21): refractive index 1.4967 (at 589 nm, least principal value).", "Measured on BaZnF4 (Cmc21): refractive index 1.5215 (single crystal, greatest principal value, along c axis (A21am setting)).", "Measured on BaZnF4 (Cmc21): refractive index 1.49 (at 1060 nm, least principal value)."], "structure": {"cell": {"a": 5.763, "b": 4.24, "c": 14.493}, "sites": [["Ba", "4c", 0.2494, 0.25, 0.1029], ["Zn", "4c", 0.2823, 0.25, 0.8393], ["F", "4c", 0.0167, 0.25, 0.9267], ["F", "4c", 0.1054, 0.25, 0.7245], ["F", "4c", 0.2132, 0.25, 0.3306], ["F", "4c", 0.4928, 0.25, 0.9455]], "relaxed_in": "r²SCAN", "starting_structure": "a calculated one from the Open Quantum Materials Database"}, "ground_state": {"method": "r²SCAN", "program": "dft", "energy_above_hull_meV_per_atom": 8, "magnetic_order": "none"}, "notes_on_the_results": {"notes": ["Every transition is moved up by 1.70 eV, which makes the least direct gap 7.11 eV, as in HSE06. The band gap in HSE06 is 7.02 eV, and without phonons nothing is absorbed between the two.", "The transition across r²SCAN's least direct gap, at Γ, is weak: its Kane energy 2|p|²/m is 0.04 eV, as a mean over polarisations (0.12 along a, 0.00 along b and 0.00 along c). The first transition at that point whose mean Kane energy is 1 eV or more lies 1.08 eV higher.", "Direct absorption that is under 1 per μm, but can still matter in a thick piece, begins at the least direct gap of 7.11 eV.", "Some polarisation reaches 1 per μm at 8.12 eV, and at 8.39 eV all of them do, a spread of 0.27 eV. By axis, it is first reached at 8.12 eV along a, 8.19 eV along b and 8.39 eV along c.", "Up to 14 eV, the mean ε₂, smoothed by 0.1 eV, has a peak of 2.3 at 12.4 eV.", "The remaining notes are on the crystal's structure and ground state.", "The crystal's relaxation began in space group P2_1/c with 24 atoms in the primitive cell, and ended within 0.03 Å of the higher symmetry of space group Pnma.", "Another structure of this formula, a measured one (COD 2104455) in space group Cmc2_1, lies 6 meV per atom below the crystal."]}, "run_times": {"this_property": ["HSE06 single point with band energies (24 atoms, 18 k-points, bands at 5 k-points): 31 s on 16 vCPUs (Intel Xeon).", "r²SCAN single point with independent-particle optics (24 atoms, 48 k-points, 24-point k-mesh for the optics, 195 bands, k·p interpolation between the k-points): 72 s on 4 vCPUs (Intel Xeon).", "r²SCAN single point with independent-particle optics (24 atoms, 48 k-points, 1 k-point for the optics, 67 empty bands): 66 s on 4 vCPUs (Intel Xeon).", "Together these used 17 vCPU-minutes."]}}